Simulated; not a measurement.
{"formula": "Cs3Mn2Cl7", "space_group": "I4/mmm", "property": "effective masses", "method": {"name": "r²SCAN+U+rVV10 without spin–orbit coupling or phonons, as the bare bands' conductivity masses, averaged over each edge's carriers at 300 K", "program": "The DFT code and BoltzTraP2 26.3.1"}, "notes": ["A carrier's mass is the harmonic mean over directions.", "The distance to the next band is the least at one k-point, among the states within 0.1 eV of the edge.", "The masses are averaged over magnetic domains.", "The moments are held in their order, which a real crystal may have lost at 300 K. Another order, even of nearly the same energy, can halve or double a heavy mass.", "These masses can depend strongly on the U, and with the same U two codes differed by a quarter in one of our tests. Real carriers in such a crystal may hop as small polarons, which are left out.", "The remaining notes are on the crystal's structure and ground state.", "In our tests on five chlorides and bromides, the gap in r²SCAN with a U was up to 1.5 eV too narrow.", "r²SCAN+U+rVV10 can choose the wrong magnetic order, or give one to a crystal that really has none."], "caution": "Some of these results are doubtful; see the notes after them.", "values": {"electron_mass_mₑ": 1.3, "electron_masses_by_direction_mₑ": {"in the ab plane": 0.88, "along c": 12}, "electron_density_of_states_mass_mₑ": 1.9, "effective_density_of_conduction_states_at_300_K_per_cm3": 6.5e+19, "distance_to_the_next_conduction_band_of_its_spin_eV": 0.0, "hole_mass_mₑ": 6.9, "hole_masses_by_direction_mₑ": {"in the ab plane": 7.8, "along c": 5.6}, "hole_density_of_states_mass_mₑ": 8.5, "effective_density_of_valence_states_at_300_K_per_cm3": 6.2e+20, "distance_to_the_next_valence_band_of_its_spin_eV": 0.0}, "structure": {"cell": {"a": 5.101, "c": 26.945}, "sites": [["Cs", "2a", 0, 0, 0], ["Cs", "4e", 0, 0, 0.1829], ["Mn", "4e", 0, 0, 0.4043], ["Cl", "2b", 0, 0, 0.5], ["Cl", "4e", 0, 0, 0.3113], ["Cl", "8g", 0, 0.5, 0.0934]], "relaxed_in": "r²SCAN+U+rVV10 (U = 1.7 eV on Mn)", "starting_structure": "a calculated one from the Alexandria database"}, "ground_state": {"method": "r²SCAN+U+rVV10", "program": "dft", "energy_above_hull_meV_per_atom": 1, "magnetic_order": "antiferromagnetic"}, "notes_on_the_results": {"notes": ["The magnetic cell is twice as large as the crystal's primitive cell. That folds the bands, so the next band can be the same one, brought from another wavevector."], "on_the_method": {"known_error": "We have no test on magnets or on bands as narrow as its holes', whose masses depend strongly on the functional and the U, and whose real carriers often hop as small polarons."}}, "run_times": {"this_property": ["r²SCAN+U+rVV10 single point with band energies, 7 runs (24 atoms, 75 k-points, spin-polarised): from 18 s (bands at 1 k-point) to 3.3 min (bands at 320 k-points) on 16 vCPUs, summing to 10 min.", "BoltzTraP2, band interpolation and Boltzmann transport (24 atoms, 24 bands, 413 irreducible k-points): 11 s on 4 vCPUs (AMD EPYC).", "Together these used 2.8 vCPU-hours."]}}